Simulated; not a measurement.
{"formula": "Zr3AsN", "space_group": "Cmcm", "property": "surface energy and work function", "of": {"face": "(1 0 0)", "termination": "Zr3AsN, with Zr3AsN at 1.75 Å beneath it as cut"}, "method": {"name": "r²SCAN on a slab", "program": "dft", "known_error": "In our r²SCAN tests, work functions were 0.2 eV too low on average and up to 0.7 (37 faces of 16 crystals), and five elements' mean surface energies within 21% of measurement; compounds' are untested."}, "notes": ["The surface stress is rough: in our test on one face of a metal, it went from 0.8 to 1.9 N/m with the mesh and the thickness.", "The cut breaks 33.5 Zr–Zr (3.22 to 3.50 Å), 12.6 Zr–As (2.73 to 2.78 Å) and 8.4 Zr–N (2.33 Å) bonds per nm², for the two new faces together.", "The slab is bare and stoichiometric. A learned potential (PET-OMat) chose its cut and starting positions, from which r²SCAN relaxed it. A reconstruction may have been missed, and no other thickness was tried."], "structure": {"cell": {"a": 3.5, "b": 11.176, "c": 8.537}, "sites": [["Zr", "4c", 0, 0.0588, 0.25], ["Zr", "8f", 0, 0.3683, 0.0543], ["As", "4c", 0, 0.7457, 0.25], ["N", "4a", 0, 0, 0]], "relaxed_in": "r²SCAN", "starting_structure": "a calculated one from the Alexandria database", "slab": {"atoms": 60, "thickness_A": 10.5, "surface_cell": {"a": 8.54, "b": 11.18, "gamma": 90.0}}}, "values": {"surface_energy_J_per_m2": 2.05, "work_function_eV": 3.22, "tensile_surface_stress_averaged_over_directions_N_per_m": 1.4, "outer_atoms_move_out_from_slab_middle_A": {"N": -0.32, "Zr": -0.11, "As": 0.17}}, "ground_state": {"method": "r²SCAN", "program": "dft", "energy_above_hull_meV_per_atom": 0, "magnetic_order": "none"}, "run_times": {"this_property": ["The learned potential PET-OMat, first guess at the structure, which DFT may not use (10 atoms): 14 s on 4 vCPUs (AMD EPYC).", "The learned potential PET-OMat, screening and relaxations of candidate slabs, 3 runs (at most 112 atoms): from 23 s (1 face) to 3.5 min (13 faces) on 16 vCPUs, summing to 4.4 min.", "r²SCAN relaxation in a fixed cell, 4 runs (cell with vacuum): from 35 s (60 atoms, 20 k-points, 6 steps) to 90 s (40 atoms, 44 k-points, 5 steps) on 16 vCPUs, summing to 3.6 min.", "r²SCAN single point, 8 runs: from 17 s (10 atoms, 1,456 k-points) to 99 s (20 atoms, 256 k-points, cell with vacuum) on 16 vCPUs, summing to 5.5 min.", "Together these used 3.6 vCPU-hours.", "These runs were for 4 cuts of its faces together."]}}